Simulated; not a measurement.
{"material": "amorphous Al₀.₆Hf₀.₄O₁.₇ on Si", "family": "amorphous insulators on silicon, germanium and other cubic channels", "design": {"channel": "Si", "host": "Al", "guest": "Hf", "share": 0.4, "nitrogen": 0}, "what": "one periodic stack of amorphous Al₀.₆Hf₀.₄O₁.₇ and Si(001), with two interfaces", "formula": "Al28Hf19O96Si88", "method": "A stack is periodic, with two abrupt interfaces on Si(001), and has no native oxide, interlayer, hydrogen or fixed charge. The insulator has just enough extra anions to take the electrons of the faces' cut bonds. The insulator was melted and quenched between the faces by the learned potential PET-MAD, with every mass set to 25 u, under restraints that keep the channel whole, its back bonds free of anions, the anions apart and the film unpolarised. Then r²SCAN relaxed it for up to about eight steps at one k-point, with the channel's inner planes held, and lined up the two sides by the potentials at their atoms. The insulator's edges are medians over 6 cells of the glass alone, which PET-MAD quenched and r²SCAN relaxed. They are from PBE0 with 1/ε∞ of exact exchange, in one snapshot of PET-MAD's zero-point and 300 K vibrations. The channel's edges are HSE06's at r²SCAN's lattice, with the valence edge raised as spin–orbit coupling raises r²SCAN's. The code is our DFT code, but for the channel's lattice and spin–orbit shift and the glass's ε∞, which are VASP's.", "check_against_measurements": {"summary": "This method failed its check, against internal photoemission from one group on 12 channels and photoemission from seven groups on silicon. Between channels, a change in the insulator's conduction edge over the channel's valence edge was 0.68 eV off (root mean square), where 0.5 was allowed and predicting no change gives 0.70. A change of insulator was 0.69 eV off for electrons, against 0.64, and 0.87 for holes, against 0.92. Without silica, both were about twice as far off as predicting no change. Against internal photoemission, the conduction edges of insulators other than silica lay 0.5 eV too low on silicon, on average, and 0.5 eV too high on germanium. Barriers for holes were 0.7 eV too high on average, and Al₂O₃'s and HfO₂'s on silicon 0.9 to 2.3 eV too high. Nine of the alloy channels weren't compared, SiGe among them. The channel's gap, which the barrier for electrons subtracts, is unchecked, as are the density, the permittivity and the bonds.", "properties": {}}, "caveats": ["The potential feels no long-range field, and it sets where the ions near the interface end up, and so the interface's dipole. Melting eight pairs again in r²SCAN moved their mean barriers by up to 0.7 eV, and the standard errors leave that out.", "A stack has a gap if r²SCAN gives it over 0.3 eV at its one k-point. The others are averaged in, and the mean is unsound if they are the majority.", "By our own rule, a cell is partly crystallised if its cations' strongest Bragg peak is over half a perfect crystal's. Glassy ones have 0.15 to 0.4 of it, and some lie between.", "The hybrid's gaps of these glasses can miss those of real films by about 2 eV either way. Silica's is 9.9 eV against a measured 8.9 (Afanas'ev and Stesmans, 2000)."], "why_null": "On silicon, melts by this potential put the conduction edges of Al₂O₃, AlN and ZrO₂ 0.9 to 1.7 eV below those from internal photoemission, so such melts' barriers are left null where the cations are mostly Al or mostly Zr.", "against_photoemission": "This very pair wasn't compared. In the check's Al₂Hf₂O₇ on Si, the insulator's conduction edge over the channel's valence edge is 0.76 eV below one group's measured value, and the barrier for holes is 1.77 eV above one group's measured value. This design may miss by another amount.", "this_stack": {"electron_barrier_ev": null, "hole_barrier_ev": null, "r2scan_gap_at_one_k_point_ev": 1.168}, "mean_of_all_stacks": {"electron_barrier_ev": null, "hole_barrier_ev": null, "percent_with_a_gap": 100.0}, "partly_crystallised": false, "strongest_bragg_peak_of_the_cations": 0.228, "mean_atom_of_the_channel_faces": {"bonds_to_insulator_anions": 2.0, "bonds_to_insulator_cations": 0.0, "bonds_along_the_face": 0.0, "share_with_under_four_bonds": 0.0}, "largest_force_left_ev_angstrom": 0.071, "quench_ps": 13.8, "structure_from_learned_potential": {"lattice_angstrom": [[10.88, 0.0, 0.0], [0.0, 10.88, 0.0], [0.0, 0.0, 31.146]], "sites_fractional": [["Si", 0.0304, 0.0259, 0.4454], ["Si", 0.2439, 0.2306, 0.4403], ["Si", 0.9861, 0.4579, 0.4452], ["Si", 0.2934, 0.764, 0.4416], ["Si", 0.4822, 0.9921, 0.4336], ["Si", 0.7621, 0.2649, 0.4363], ["Si", 0.5363, 0.5185, 0.4305], ["Si", 0.7312, 0.7318, 0.4331], ["Si", 0.1304, 0.3708, 0.3968], ["Si", 0.3736, 0.1282, 0.391], ["Si", 0.1303, 0.8712, 0.4014], ["Si", 0.3808, 0.623, 0.3927], ["Si", 0.6355, 0.3738, 0.3886], ["Si", 0.881, 0.1201, 0.3973], ["Si", 0.6273, 0.8795, 0.3918], ["Si", 0.8865, 0.6177, 0.3986], ["Si", 0.0013, 0.2495, 0.3514], ["Si", 0.2462, 0.9965, 0.3509], ["Si", 0.0042, 0.7506, 0.3538], ["Si", 0.249, 0.4992, 0.3511], ["Si", 0.5007, 0.2517, 0.3486], ["Si", 0.7554, 0.0031, 0.3503], ["Si", 0.5014, 0.7522, 0.3487], ["Si", 0.7602, 0.505, 0.349], ["Si", 0.125, 0.125, 0.3056], ["Si", 0.375, 0.375, 0.3056], ["Si", 0.125, 0.625, 0.3056], ["Si", 0.375, 0.875, 0.3056], ["Si", 0.625, 0.125, 0.3056], ["Si", 0.875, 0.375, 0.3056], ["Si", 0.625, 0.625, 0.3056], ["Si", 0.875, 0.875, 0.3056], ["Si", 0.0, 0.0, 0.262], ["Si", 0.25, 0.25, 0.262], ["Si", 0.0, 0.5, 0.262], ["Si", 0.25, 0.75, 0.262], ["Si", 0.5, 0.0, 0.262], ["Si", 0.75, 0.25, 0.262], ["Si", 0.5, 0.5, 0.262], ["Si", 0.75, 0.75, 0.262], ["Si", 0.125, 0.375, 0.2183], ["Si", 0.375, 0.125, 0.2183], ["Si", 0.125, 0.875, 0.2183], ["Si", 0.375, 0.625, 0.2183], ["Si", 0.625, 0.375, 0.2183], ["Si", 0.875, 0.125, 0.2183], ["Si", 0.625, 0.875, 0.2183], ["Si", 0.875, 0.625, 0.2183], ["Si", 0.0, 0.25, 0.1747], ["Si", 0.25, 0.0, 0.1747], ["Si", 0.0, 0.75, 0.1747], ["Si", 0.25, 0.5, 0.1747], ["Si", 0.5, 0.25, 0.1747], ["Si", 0.75, 0.0, 0.1747], ["Si", 0.5, 0.75, 0.1747], ["Si", 0.75, 0.5, 0.1747], ["Si", 0.125, 0.125, 0.131], ["Si", 0.375, 0.375, 0.131], ["Si", 0.125, 0.625, 0.131], ["Si", 0.375, 0.875, 0.131], ["Si", 0.625, 0.125, 0.131], ["Si", 0.875, 0.375, 0.131], ["Si", 0.625, 0.625, 0.131], ["Si", 0.875, 0.875, 0.131], ["Si", 0.9992, 0.9998, 0.0861], ["Si", 0.2502, 0.2519, 0.0873], ["Si", 0.9979, 0.4993, 0.0891], ["Si", 0.255, 0.753, 0.0853], ["Si", 0.4966, 0.9998, 0.0878], ["Si", 0.7471, 0.2551, 0.0867], ["Si", 0.4978, 0.5039, 0.0852], ["Si", 0.7541, 0.748, 0.0874], ["Si", 0.1246, 0.3823, 0.0455], ["Si", 0.3768, 0.1287, 0.0435], ["Si", 0.1273, 0.8763, 0.0415], ["Si", 0.3864, 0.6382, 0.0384], ["Si", 0.6246, 0.3808, 0.0411], ["Si", 0.8734, 0.1311, 0.0436], ["Si", 0.6257, 0.8749, 0.0465], ["Si", 0.8771, 0.6179, 0.0438], ["Si", 0.0105, 0.2478, 0.0012], ["Si", 0.2284, 0.0323, 0.0006], ["Si", 0.0262, 0.7181, 0.0024], ["Si", 0.2371, 0.5207, 0.0031], ["Si", 0.5219, 0.2308, 0.9997], ["Si", 0.7251, 0.0208, 0.0051], ["Si", 0.5459, 0.743, 0.9927], ["Si", 0.7375, 0.5166, 0.996], ["Al", 0.7616, 0.8154, 0.8421], ["O", 0.6963, 0.2269, 0.4819], ["O", 0.6248, 0.6314, 0.4481], ["O", 0.4759, 0.1686, 0.5571], ["O", 0.7715, 0.9932, 0.5588], ["O", 0.7703, 0.2592, 0.8019], ["O", 0.2556, 0.5044, 0.8696], ["O", 0.382, 0.7392, 0.5898], ["Al", 0.554, 0.1859, 0.9041], ["O", 0.231, 0.2622, 0.8059], ["O", 0.1968, 0.2733, 0.8859], ["Hf", 0.8781, 0.317, 0.7531], ["O", 0.2306, 0.6587, 0.6911], ["Al", 0.6022, 0.2514, 0.7766], ["O", 0.2024, 0.0412, 0.8692], ["O", 0.6738, 0.2832, 0.8826], ["O", 0.9929, 0.9897, 0.9234], ["Al", 0.2821, 0.6317, 0.836], ["Al", 0.779, 0.9364, 0.6919], ["Al", 0.9185, 0.8187, 0.6072], ["Hf", 0.4748, 0.0181, 0.765], ["O", 0.4806, 0.2598, 0.9495], ["O", 0.9835, 0.9941, 0.4933], ["O", 0.0197, 0.9224, 0.5795], ["Al", 0.4503, 0.4844, 0.7689], ["Hf", 0.2087, 0.9585, 0.59], ["O", 0.2403, 0.8462, 0.643], ["O", 0.7392, 0.6942, 0.6982], ["O", 0.8674, 0.3659, 0.4503], ["O", 0.6726, 0.2839, 0.7281], ["O", 0.5569, 0.0133, 0.6243], ["Hf", 0.7197, 0.5357, 0.5814], ["Al", 0.7209, 0.0308, 0.6137], ["Al", 0.2678, 0.0442, 0.6832], ["Hf", 0.14, 0.5599, 0.7396], ["Hf", 0.9646, 0.842, 0.778], ["O", 0.5466, 0.3897, 0.8018], ["O", 0.4459, 0.2107, 0.7562], ["O", 0.8136, 0.5052, 0.7533], ["Hf", 0.5786, 0.7212, 0.7245], ["O", 0.5986, 0.8183, 0.854], ["O", 0.7781, 0.7988, 0.4769], ["O", 0.8294, 0.7237, 0.5726], ["Al", 0.1431, 0.2452, 0.6056], ["Hf", 0.7189, 0.8263, 0.5343], ["O", 0.0403, 0.4079, 0.7728], ["Al", 0.985, 0.3739, 0.5385], ["Hf", 0.1252, 0.4077, 0.8335], ["Al", 0.3196, 0.474, 0.5974], ["O", 0.3479, 0.0305, 0.8098], ["O", 0.8691, 0.5454, 0.6231], ["O", 0.6175, 0.6534, 0.5474], ["O", 0.8892, 0.9199, 0.7293], ["Al", 0.9859, 0.0605, 0.5442], ["O", 0.6087, 0.3883, 0.5587], ["Al", 0.2942, 0.2673, 0.7538], ["Al", 0.4294, 0.1901, 0.6131], ["O", 0.1272, 0.1225, 0.5684], ["Al", 0.6325, 0.886, 0.91], ["O", 0.8581, 0.7153, 0.8118], ["O", 0.627, 0.1263, 0.9883], ["O", 0.1365, 0.1316, 0.4533], ["O", 0.425, 0.2192, 0.8721], ["O", 0.6313, 0.0465, 0.8922], ["O", 0.3029, 0.433, 0.748], ["O", 0.4149, 0.6031, 0.8051], ["Al", 0.8877, 0.88, 0.9356], ["Hf", 0.3519, 0.3812, 0.9081], ["O", 0.2565, 0.023, 0.9499], ["O", 0.1136, 0.8911, 0.8055], ["O", 0.3164, 0.9579, 0.5425], ["O", 0.388, 0.8799, 0.4454], ["O", 0.9003, 0.1848, 0.8763], ["Hf", 0.7059, 0.2581, 0.6662], ["O", 0.8317, 0.4267, 0.5476], ["Al", 0.4601, 0.0176, 0.5291], ["O", 0.2948, 0.4442, 0.9635], ["O", 0.5214, 0.5297, 0.7195], ["O", 0.3004, 0.7069, 0.4899], ["Hf", 0.0502, 0.5502, 0.6302], ["O", 0.496, 0.4698, 0.889], ["Al", 0.5144, 0.4497, 0.6684], ["O", 0.7848, 0.8254, 0.897], ["O", 0.7558, 0.0874, 0.6724], ["O", 0.8557, 0.3466, 0.6863], ["Hf", 0.4439, 0.3457, 0.5204], ["Hf", 0.7641, 0.1132, 0.8431], ["Al", 0.2908, 0.1636, 0.8464], ["O", 0.1191, 0.1419, 0.992], ["O", 0.6416, 0.6285, 0.9842], ["O", 0.6321, 0.6698, 0.7867], ["O", 0.7913, 0.4472, 0.954], ["O", 0.9655, 0.1668, 0.7419], ["O", 0.3077, 0.0842, 0.6293], ["Al", 0.5095, 0.9221, 0.6673], ["Hf", 0.1117, 0.1148, 0.9201], ["O", 0.5039, 0.4431, 0.4738], ["Hf", 0.8612, 0.3504, 0.9035], ["O", 0.5345, 0.8194, 0.9481], ["O", 0.8283, 0.9514, 0.821], ["O", 0.1562, 0.5897, 0.8041], ["O", 0.4103, 0.5319, 0.6394], ["Al", 0.0634, 0.1291, 0.7016], ["O", 0.803, 0.8955, 0.6368], ["O", 0.7603, 0.9481, 0.9616], ["O", 0.0171, 0.7379, 0.6433], ["O", 0.4687, 0.7638, 0.6715], ["O", 0.0175, 0.5156, 0.6915], ["O", 0.7261, 0.1952, 0.6026], ["O", 0.2227, 0.1732, 0.716], ["O", 0.9817, 0.2723, 0.9499], ["O", 0.3031, 0.3102, 0.6012], ["O", 0.1234, 0.9707, 0.6956], ["O", 0.5382, 0.87, 0.532], ["Al", 0.1252, 0.7997, 0.6844], ["O", 0.1329, 0.62, 0.9875], ["O", 0.5102, 0.2856, 0.6532], ["O", 0.0385, 0.4572, 0.4946], ["O", 0.5084, 0.0621, 0.4784], ["O", 0.408, 0.999, 0.7029], ["O", 0.0564, 0.7318, 0.7353], ["O", 0.9846, 0.4338, 0.87], ["O", 0.383, 0.5014, 0.547], ["Al", 0.2446, 0.9205, 0.8338], ["O", 0.9557, 0.7594, 0.9603], ["Hf", 0.4347, 0.7016, 0.535], ["O", 0.0673, 0.3883, 0.5882], ["O", 0.6129, 0.0945, 0.7971], ["Al", 0.3334, 0.6943, 0.643], ["Al", 0.7665, 0.5825, 0.8002], ["Hf", 0.8194, 0.5346, 0.6878], ["O", 0.9255, 0.217, 0.5379], ["Hf", 0.7388, 0.2587, 0.5426], ["O", 0.7441, 0.5012, 0.8478], ["O", 0.3085, 0.2768, 0.4849], ["O", 0.0695, 0.193, 0.651], ["O", 0.3314, 0.7839, 0.8447], ["Al", 0.6096, 0.4197, 0.8549], ["O", 0.2117, 0.5886, 0.6077], ["Al", 0.4969, 0.7458, 0.8172], ["O", 0.6677, 0.4695, 0.6479], ["O", 0.6254, 0.9086, 0.709], ["O", 0.4751, 0.8321, 0.7696]]}, "structure_after_r2scan": {"lattice_angstrom": [[10.88, 0.0, 0.0], [0.0, 10.88, 0.0], [0.0, 0.0, 31.146]], "sites_fractional": [["Si", 0.0257, 0.0277, 0.4439], ["Si", 0.2375, 0.232, 0.4383], ["Si", 0.9806, 0.4607, 0.4431], ["Si", 0.2905, 0.7686, 0.4388], ["Si", 0.4806, 0.9951, 0.4324], ["Si", 0.7582, 0.2668, 0.435], ["Si", 0.5318, 0.5212, 0.4284], ["Si", 0.7271, 0.7337, 0.4337], ["Si", 0.1266, 0.3737, 0.396], ["Si", 0.3712, 0.1302, 0.3905], ["Si", 0.1269, 0.8737, 0.401], ["Si", 0.3773, 0.6255, 0.3915], ["Si", 0.6315, 0.3748, 0.388], ["Si", 0.8777, 0.1214, 0.3969], ["Si", 0.6274, 0.8819, 0.3923], ["Si", 0.8835, 0.6218, 0.3991], ["Si", 0.9998, 0.2494, 0.3508], ["Si", 0.2457, 0.9966, 0.3504], ["Si", 0.0031, 0.751, 0.3532], ["Si", 0.2481, 0.4991, 0.3501], ["Si", 0.4994, 0.2511, 0.3479], ["Si", 0.7548, 0.003, 0.3497], ["Si", 0.5022, 0.7534, 0.3485], ["Si", 0.7594, 0.5052, 0.349], ["Si", 0.125, 0.125, 0.3056], ["Si", 0.375, 0.375, 0.3056], ["Si", 0.125, 0.625, 0.3056], ["Si", 0.375, 0.875, 0.3056], ["Si", 0.625, 0.125, 0.3056], ["Si", 0.875, 0.375, 0.3056], ["Si", 0.625, 0.625, 0.3056], ["Si", 0.875, 0.875, 0.3056], ["Si", 0.0, 0.0, 0.262], ["Si", 0.25, 0.25, 0.262], ["Si", 0.0, 0.5, 0.262], ["Si", 0.25, 0.75, 0.262], ["Si", 0.5, 0.0, 0.262], ["Si", 0.75, 0.25, 0.262], ["Si", 0.5, 0.5, 0.262], ["Si", 0.75, 0.75, 0.262], ["Si", 0.125, 0.375, 0.2183], ["Si", 0.375, 0.125, 0.2183], ["Si", 0.125, 0.875, 0.2183], ["Si", 0.375, 0.625, 0.2183], ["Si", 0.625, 0.375, 0.2183], ["Si", 0.875, 0.125, 0.2183], ["Si", 0.625, 0.875, 0.2183], ["Si", 0.875, 0.625, 0.2183], ["Si", 0.0, 0.25, 0.1747], ["Si", 0.25, 0.0, 0.1747], ["Si", 0.0, 0.75, 0.1747], ["Si", 0.25, 0.5, 0.1747], ["Si", 0.5, 0.25, 0.1747], ["Si", 0.75, 0.0, 0.1747], ["Si", 0.5, 0.75, 0.1747], ["Si", 0.75, 0.5, 0.1747], ["Si", 0.125, 0.125, 0.131], ["Si", 0.375, 0.375, 0.131], ["Si", 0.125, 0.625, 0.131], ["Si", 0.375, 0.875, 0.131], ["Si", 0.625, 0.125, 0.131], ["Si", 0.875, 0.375, 0.131], ["Si", 0.625, 0.625, 0.131], ["Si", 0.875, 0.875, 0.131], ["Si", 0.9987, 0.9991, 0.086], ["Si", 0.2486, 0.2514, 0.0869], ["Si", 0.9972, 0.4986, 0.0885], ["Si", 0.2544, 0.7518, 0.0851], ["Si", 0.4962, 0.9988, 0.0877], ["Si", 0.7464, 0.2536, 0.0863], ["Si", 0.4979, 0.5023, 0.0851], ["Si", 0.754, 0.747, 0.0872], ["Si", 0.1206, 0.3783, 0.0442], ["Si", 0.3721, 0.1244, 0.0429], ["Si", 0.1231, 0.8724, 0.0411], ["Si", 0.3828, 0.6326, 0.0381], ["Si", 0.621, 0.3763, 0.0402], ["Si", 0.8694, 0.1265, 0.0428], ["Si", 0.6222, 0.8708, 0.0462], ["Si", 0.8739, 0.6149, 0.0428], ["Si", 0.0057, 0.2418, 0.0002], ["Si", 0.2236, 0.0265, 0.0001], ["Si", 0.0232, 0.714, 0.0014], ["Si", 0.2329, 0.5166, 0.0021], ["Si", 0.5164, 0.225, 0.9991], ["Si", 0.7196, 0.0164, 0.0044], ["Si", 0.5405, 0.7357, 0.9937], ["Si", 0.7332, 0.5114, 0.9953], ["Al", 0.7493, 0.8025, 0.843], ["O", 0.6902, 0.2312, 0.4808], ["O", 0.6212, 0.6317, 0.4469], ["O", 0.4569, 0.1722, 0.557], ["O", 0.7885, 0.9891, 0.5591], ["O", 0.7552, 0.2453, 0.7993], ["O", 0.2444, 0.4904, 0.8671], ["O", 0.3391, 0.762, 0.5874], ["Al", 0.5405, 0.1731, 0.9037], ["O", 0.2195, 0.2489, 0.8032], ["O", 0.1857, 0.2611, 0.8836], ["Hf", 0.862, 0.3066, 0.7509], ["O", 0.215, 0.653, 0.6904], ["Al", 0.5895, 0.2378, 0.7748], ["O", 0.1934, 0.0292, 0.8678], ["O", 0.6592, 0.2695, 0.8808], ["O", 0.983, 0.9818, 0.9203], ["Al", 0.2697, 0.6194, 0.8345], ["Al", 0.7688, 0.9352, 0.6926], ["Al", 0.9132, 0.8125, 0.6065], ["Hf", 0.4617, 0.0067, 0.762], ["O", 0.4696, 0.2507, 0.9486], ["O", 0.9746, 0.9938, 0.491], ["O", 0.0189, 0.9002, 0.5758], ["Al", 0.4361, 0.4714, 0.7669], ["Hf", 0.2024, 0.9447, 0.5864], ["O", 0.2311, 0.853, 0.6483], ["O", 0.724, 0.6844, 0.6968], ["O", 0.8623, 0.3681, 0.4492], ["O", 0.6555, 0.2756, 0.7259], ["O", 0.5685, 0.9706, 0.6184], ["Hf", 0.7061, 0.5369, 0.5805], ["Al", 0.7219, 0.0248, 0.6136], ["Al", 0.254, 0.0143, 0.6789], ["Hf", 0.1255, 0.5491, 0.7389], ["Hf", 0.9494, 0.8321, 0.7792], ["O", 0.5333, 0.3767, 0.7998], ["O", 0.4344, 0.1981, 0.7536], ["O", 0.8015, 0.4959, 0.752], ["Hf", 0.5644, 0.7115, 0.7236], ["O", 0.5869, 0.8029, 0.8538], ["O", 0.7638, 0.7955, 0.4802], ["O", 0.811, 0.7215, 0.5745], ["Al", 0.1168, 0.2398, 0.6036], ["Hf", 0.7031, 0.8278, 0.5365], ["O", 0.0267, 0.3978, 0.7706], ["Al", 0.9713, 0.3738, 0.5349], ["Hf", 0.1139, 0.3946, 0.8317], ["Al", 0.2986, 0.4758, 0.5946], ["O", 0.334, 0.0188, 0.8068], ["O", 0.855, 0.5404, 0.6221], ["O", 0.5967, 0.659, 0.55], ["O", 0.8703, 0.9133, 0.7324], ["Al", 0.9632, 0.0476, 0.5437], ["O", 0.5968, 0.391, 0.5572], ["Al", 0.2821, 0.2522, 0.7507], ["Al", 0.3966, 0.2006, 0.6104], ["O", 0.1034, 0.1094, 0.5701], ["Al", 0.6229, 0.875, 0.9109], ["O", 0.8436, 0.7027, 0.8119], ["O", 0.6222, 0.1217, 0.9862], ["O", 0.1318, 0.1328, 0.4524], ["O", 0.4136, 0.2059, 0.8705], ["O", 0.6178, 0.0335, 0.8912], ["O", 0.2895, 0.4191, 0.7451], ["O", 0.4003, 0.5916, 0.8024], ["Al", 0.8792, 0.8723, 0.9348], ["Hf", 0.3406, 0.3702, 0.907], ["O", 0.249, 0.0128, 0.949], ["O", 0.1026, 0.8762, 0.805], ["O", 0.2997, 0.9668, 0.5366], ["O", 0.3878, 0.8817, 0.4441], ["O", 0.885, 0.1764, 0.8739], ["Hf", 0.6847, 0.2544, 0.6638], ["O", 0.8195, 0.4301, 0.5455], ["Al", 0.4455, 0.0246, 0.5271], ["O", 0.2867, 0.4409, 0.9613], ["O", 0.5042, 0.5213, 0.7172], ["O", 0.2956, 0.7112, 0.4877], ["Hf", 0.0344, 0.5411, 0.6294], ["O", 0.4832, 0.4576, 0.8867], ["Al", 0.4963, 0.4501, 0.6651], ["O", 0.7738, 0.8127, 0.8976], ["O", 0.7337, 0.0837, 0.672], ["O", 0.836, 0.3396, 0.6842], ["Hf", 0.4337, 0.3535, 0.5182], ["Hf", 0.7489, 0.1021, 0.8425], ["Al", 0.2792, 0.152, 0.8444], ["O", 0.1145, 0.1364, 0.9901], ["O", 0.6383, 0.6241, 0.9829], ["O", 0.6182, 0.6555, 0.7851], ["O", 0.7829, 0.4423, 0.9521], ["O", 0.9538, 0.1609, 0.7394], ["O", 0.2963, 0.0765, 0.6262], ["Al", 0.5054, 0.9081, 0.6642], ["Hf", 0.1046, 0.104, 0.9194], ["O", 0.4951, 0.4484, 0.4721], ["Hf", 0.8503, 0.3411, 0.9024], ["O", 0.5238, 0.8109, 0.9487], ["O", 0.816, 0.939, 0.8222], ["O", 0.1435, 0.578, 0.8026], ["O", 0.3953, 0.5346, 0.6349], ["Al", 0.056, 0.1233, 0.7002], ["O", 0.8143, 0.9005, 0.6386], ["O", 0.7532, 0.9425, 0.9606], ["O", 0.0062, 0.7283, 0.643], ["O", 0.4569, 0.7521, 0.6693], ["O", 0.0036, 0.5058, 0.6901], ["O", 0.7114, 0.1879, 0.6005], ["O", 0.2161, 0.1536, 0.7129], ["O", 0.9725, 0.2632, 0.9485], ["O", 0.2756, 0.3129, 0.6], ["O", 0.0996, 0.9622, 0.6954], ["O", 0.5234, 0.8749, 0.5311], ["Al", 0.106, 0.7919, 0.6855], ["O", 0.1309, 0.6176, 0.9859], ["O", 0.4891, 0.2863, 0.6495], ["O", 0.0316, 0.4604, 0.4928], ["O", 0.5039, 0.0662, 0.4776], ["O", 0.4012, 0.9876, 0.6988], ["O", 0.0377, 0.7203, 0.7352], ["O", 0.9735, 0.4209, 0.8677], ["O", 0.3671, 0.507, 0.5453], ["Al", 0.2343, 0.9088, 0.8326], ["O", 0.9531, 0.754, 0.9588], ["Hf", 0.4161, 0.7119, 0.5354], ["O", 0.0492, 0.3858, 0.5856], ["O", 0.5998, 0.0804, 0.7948], ["Al", 0.3153, 0.6945, 0.6426], ["Al", 0.7532, 0.5704, 0.7993], ["Hf", 0.8055, 0.5266, 0.6867], ["O", 0.9128, 0.2167, 0.5362], ["Hf", 0.7295, 0.2616, 0.5414], ["O", 0.7318, 0.4852, 0.846], ["O", 0.3013, 0.2808, 0.483], ["O", 0.0524, 0.198, 0.6513], ["O", 0.3211, 0.7716, 0.843], ["Al", 0.5964, 0.4053, 0.8532], ["O", 0.1936, 0.59, 0.6065], ["Al", 0.4843, 0.7335, 0.8163], ["O", 0.6511, 0.4668, 0.6457], ["O", 0.6155, 0.8968, 0.7078], ["O", 0.463, 0.821, 0.7685]]}, "definitions": "The barrier for holes is the channel's valence edge less the insulator's, and that for electrons is the insulator's conduction edge less the channel's. By our own rule, the glass's valence edge passes over one filled level for every 20 anions, which in oxides usually puts it 0.2 to 0.7 eV under the highest, and with nitrogen can put it further. Its conduction edge passes over up to as many empty levels that are spread over fewer than ten atoms.", "run_times": ["r²SCAN and HSE06 on the channel's crystal in our DFT code (8 atoms): 26 s on 16 vCPUs (Intel Xeon).", "melt, quench and vibrations of the glass with PET-MAD, 6 runs (108 atoms): 1,012 to 2,528 s each on 4 vCPUs (AMD EPYC, Intel Xeon).", "r²SCAN relaxation of the glass in our DFT code, 6 runs (108 atoms): 90 to 277 s each on 16 vCPUs (AMD EPYC, Intel Xeon).", "levels of the glass in our DFT code, once with HSE06 and twice with dielectric-dependent PBE0, 6 runs (108 atoms): 257 to 540 s each on 16 vCPUs (AMD EPYC, Intel Xeon).", "melt and quench of the insulator on the channel with PET-MAD, 10 runs (231 atoms): 638 to 1,992 s each on 16 vCPUs (AMD EPYC, Intel Xeon).", "r²SCAN relaxation of the stack in our DFT code, 10 runs (231 atoms): 104 to 374 s each on 16 vCPUs (AMD EPYC, Intel Xeon)."]}